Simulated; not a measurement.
{"formula": "In2P2O7", "space_group": "P2_1/c", "property": "dielectric response", "method": {"name": "r²SCAN perturbation theory, at 0 K", "program": "dft", "known_error": "In our tests against measurements, in r²SCAN, electronic permittivities of main-group and closed-shell compounds were typically 4% too high (65 crystals), and static ones under 20 were 4% off (85, mostly measured at room temperature)."}, "notes": ["The indices and the reflectance, at normal incidence, hold well below the gap and above the vibrations, and the polarisability is by Clausius and Mossotti's relation. A single permittivity is a mean over directions, and the single index and the reflectance follow from the mean electronic permittivity. The principal indices are listed lowest first, and the birefringence is their spread.", "Tensors have x along a and y in the plane of a and b, and a Born tensor is that of the atom at its site's listed position, with a row for each direction of the field. An element's sites are numbered in the structure's order.", "The listed frequencies are harmonic, at Γ and transverse, with each degenerate set given once. Stability away from Γ wasn't calculated.", "The remaining notes are on the crystal's structure and ground state.", "The gap in r²SCAN is typically 20 to 30% too narrow, by our tests."], "caution": "Some of these results are doubtful; see the notes after them.", "values": {"static_permittivity": 15.3, "electronic_permittivity": 3.1, "ionic_permittivity": 12.2, "refractive_index": 1.76, "principal_refractive_indices": [1.757, 1.759, 1.767], "birefringence": 0.01, "reflectance_below_the_gap": 0.076, "electronic_polarisability_Å3_per_formula_unit": 15.9, "static_permittivity_tensor": [[13.8, 0, -0.4], [0, 16.1, 0], [-0.4, 0, 15.9]], "electronic_permittivity_tensor": [[3.12, 0, -0.01], [0, 3.09, 0], [-0.01, 0, 3.09]], "born_charges_e": [{"site": "In1", "mean": 1.89, "tensor": [[1.93, 0.02, 0.12], [0.06, 1.77, 0.13], [0.14, 0.13, 1.97]]}, {"site": "In2", "mean": 3.65, "tensor": [[3.44, -0.1, -0.07], [0.15, 3.76, -0.21], [0.01, -0.22, 3.75]]}, {"site": "P1", "mean": 3.61, "tensor": [[3.36, 0.01, 0.06], [0.25, 3.66, 0.29], [-0.52, 0.21, 3.79]]}, {"site": "P2", "mean": 3.62, "tensor": [[4.16, 0.16, -0.13], [-0.18, 3.35, 0.38], [0.29, 0.54, 3.36]]}, {"site": "O1", "mean": -1.91, "tensor": [[-1.75, 0.38, -0.17], [0.39, -2.3, 0.6], [-0.03, 0.52, -1.69]]}, {"site": "O2", "mean": -1.89, "tensor": [[-1.58, 0.09, -0.03], [0.05, -2.35, 0.17], [0.01, 0.1, -1.74]]}, {"site": "O3", "mean": -1.78, "tensor": [[-1.13, 0.06, 0.24], [0.05, -1.2, -0.07], [0.33, 0.09, -3.0]]}, {"site": "O4", "mean": -1.8, "tensor": [[-1.38, -0.18, -0.27], [-0.14, -1.35, -0.28], [-0.45, -0.3, -2.68]]}, {"site": "O5", "mean": -1.78, "tensor": [[-2.84, -0.25, 0.71], [-0.18, -1.17, 0.13], [0.73, 0.05, -1.33]]}, {"site": "O6", "mean": -1.84, "tensor": [[-2.45, -0.7, -0.25], [-0.67, -1.86, -0.02], [-0.23, -0.01, -1.21]]}, {"site": "O7", "mean": -1.77, "tensor": [[-1.76, -0.14, -0.2], [-0.26, -2.31, 0.5], [-0.27, 0.53, -1.22]]}], "infrared_active_frequencies_cm-1": [40, 41, 47, 48, 61, 66, 76, 81, 98, 118, 120, 138, 153, 157, 160, 164, 165, 174, 189, 190, 205, 233, 234, 245, 257, 299, 302, 315, 321, 336, 348, 381, 388, 412, 419, 457, 463, 477, 480, 520, 521, 554, 558, 561, 564, 624, 625, 742, 749, 903, 913, 1001, 1011, 1030, 1046, 1047, 1073, 1095, 1100, 1159, 1161, 1214, 1229], "permittivity_that_each_adds": [1.53, 3.03, 0.0, 1.59, 2.42, 0.0, 0.0, 0.05, 0.0, 0.25, 0.2, 0.22, 0.09, 0.0, 0.2, 0.01, 0.02, 0.51, 0.06, 0.06, 0.04, 0.01, 0.46, 0.03, 0.13, 0.01, 0.01, 0.0, 0.06, 0.09, 0.08, 0.04, 0.0, 0.02, 0.0, 0.02, 0.01, 0.03, 0.0, 0.16, 0.0, 0.02, 0.08, 0.01, 0.03, 0.0, 0.02, 0.02, 0.01, 0.14, 0.0, 0.01, 0.0, 0.06, 0.02, 0.01, 0.02, 0.08, 0.03, 0.0, 0.1, 0.04, 0.0], "other_optical_frequencies_cm-1": [20, 35, 41, 42, 49, 53, 57, 64, 73, 81, 87, 91, 103, 106, 134, 141, 148, 152, 164, 168, 170, 189, 219, 220, 229, 250, 258, 269, 310, 317, 332, 337, 342, 357, 386, 392, 414, 420, 456, 457, 488, 494, 520, 520, 558, 559, 567, 567, 624, 630, 750, 754, 902, 913, 1006, 1010, 1028, 1052, 1059, 1060, 1103, 1117, 1120, 1159, 1190, 1216], "highest_polar_longitudinal_frequency_cm-1": 1254}, "structure": {"cell": {"a": 7.539, "b": 10.484, "c": 8.503, "beta": 106.08}, "sites": [["In", "4e", 0.1678, 0.1802, 0.0634], ["In", "4e", 0.2385, 0.5996, 0.2594], ["P", "4e", 0.1324, 0.5973, 0.8265], ["P", "4e", 0.4378, 0.6372, 0.6902], ["O", "4e", 0.0113, 0.0055, 0.221], ["O", "4e", 0.0743, 0.729, 0.7517], ["O", "4e", 0.1357, 0.5911, 0.0028], ["O", "4e", 0.3144, 0.6069, 0.5213], ["O", "4e", 0.3387, 0.5704, 0.8158], ["O", "4e", 0.3711, 0.0788, 0.77], ["O", "4e", 0.4553, 0.7211, 0.2322]], "relaxed_in": "r²SCAN", "starting_structure": "a measured one from the Crystallography Open Database"}, "ground_state": {"method": "r²SCAN", "program": "dft", "energy_above_hull_meV_per_atom": 40, "magnetic_order": "none"}, "notes_on_the_results": {"notes": ["Of the 12.2 that the ions add to the mean permittivity, 3.03 comes from the vibration at 41 cm⁻¹ (kinetic energy 80% In and 14% O), 2.42 from that at 61 cm⁻¹ (77% In and 17% O) and 1.59 from that at 48 cm⁻¹ (84% In and 11% O). The lowest vibration that adds 0.1 or more is at 40 cm⁻¹ (93% In), and adds 1.53. The polar vibrations' mean frequency, weighted by what each adds and taken over inverse squares, is 54 cm⁻¹.", "The lowest optical vibration's kinetic energy is 63% O and 29% In, and the highest one's 64% O and 36% P.", "The lowest vibration at Γ, at 20 cm⁻¹, is too near zero to tell whether the crystal would distort.", "The structure's symmetry forbids piezoelectricity."]}, "run_times": {"this_property": ["r²SCAN DFPT Γ-point phonons, permittivity and Born charges with their ground state (44 atoms, 20 k-points, further k-points of its own for the field's response): 2.4 min on 16 vCPUs (AMD EPYC)."]}}